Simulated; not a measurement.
{"material": "amorphous In₄₇Zn₂₇W₁₆Ga₁₀ oxide", "nominal_atomic_percent": {"Ga": 3.84, "In": 18.04, "O": 61.61, "W": 6.14, "Zn": 10.36}, "how_its_cells_were_made": "The learned potential PET-MAD-S 1.6 cooled 6 melts of about 100 atoms (starting temperature 3000 to 3400 K) at 66 to 76 K/ps, with its pressure corrected to DFT's, to 45% of their starting temperature, and then to 300 K in a few ps. VASP, in r²SCAN+rVV10 without spin, then relaxed each glass's atoms and volume at 0 K. Springs kept the hot anions from pairing. So fast a quench leaves more disorder than a real glass has, and the composition may really crystallise or unmix.", "cell": "Number 5 of 6. One cell's values scatter about the glass's.", "atoms_in_the_cell": {"Ga": 4, "In": 18, "O": 61, "W": 6, "Zn": 10}, "structure": {"method": "A learned potential's quench, last relaxed in r²SCAN+rVV10 by our DFT code.", "cubic_cell_side_angstrom": 10.73, "positions_angstrom": {"Ga": [[4.99, 4.01, 4.61], [10.43, 5.86, 2.05], [5.47, 2.84, 1.78], [4.68, 6.07, 2.42]], "In": [[8.23, 5.17, 4.02], [7.26, 8.49, 2.74], [2.89, 4.41, 6.92], [9.5, 0.3, 8.77], [5.26, 7.05, 5.4], [2.2, 1.98, 0.95], [10.23, 7.31, 9.44], [0.7, 4.0, 9.65], [10.38, 5.82, 6.36], [7.31, 5.76, 0.51], [4.93, 8.01, 10.64], [6.55, 0.83, 4.52], [1.88, 9.75, 10.29], [5.5, 9.96, 7.95], [2.36, 8.93, 2.68], [2.27, 1.16, 7.84], [9.95, 10.31, 1.2], [4.18, 4.85, 10.12]], "O": [[0.63, 7.51, 7.4], [6.98, 1.98, 1.06], [3.7, 6.43, 0.81], [6.36, 10.37, 2.76], [10.23, 5.23, 8.38], [10.62, 2.73, 0.43], [1.81, 1.02, 9.85], [1.62, 7.74, 9.85], [10.38, 9.48, 9.99], [8.27, 6.92, 9.8], [0.34, 4.38, 2.88], [6.2, 5.41, 3.99], [0.11, 5.75, 0.2], [3.35, 10.72, 3.19], [2.82, 5.99, 8.43], [8.44, 9.38, 8.0], [1.3, 8.72, 4.55], [6.77, 4.01, 8.37], [8.39, 6.93, 6.87], [2.44, 3.93, 0.08], [8.5, 1.48, 5.1], [6.86, 10.24, 6.18], [9.29, 2.45, 8.02], [6.09, 9.64, 9.98], [2.12, 2.24, 3.06], [10.5, 0.64, 6.96], [3.83, 4.61, 3.19], [6.78, 1.28, 8.65], [1.82, 9.7, 7.84], [1.49, 3.13, 7.82], [9.62, 1.34, 2.35], [8.43, 3.98, 10.63], [1.05, 7.21, 2.33], [3.3, 7.72, 6.36], [5.6, 4.52, 1.09], [8.43, 3.56, 2.56], [3.59, 9.28, 0.92], [3.92, 7.4, 3.66], [1.61, 5.36, 5.5], [6.07, 2.62, 6.13], [0.37, 2.54, 5.17], [6.07, 8.03, 7.16], [3.86, 8.64, 8.85], [3.38, 2.97, 5.27], [8.6, 6.2, 2.13], [9.82, 6.41, 4.47], [7.06, 7.98, 4.73], [9.47, 9.17, 5.45], [4.61, 0.58, 5.28], [1.25, 10.41, 1.52], [5.58, 2.51, 3.58], [4.24, 3.48, 8.48], [4.65, 5.17, 6.07], [4.3, 1.67, 0.97], [9.02, 4.07, 5.89], [6.05, 7.25, 1.64], [8.78, 0.85, 10.64], [4.38, 1.0, 7.89], [5.7, 6.25, 9.69], [9.2, 8.96, 2.48], [1.98, 0.56, 5.66]], "W": [[2.46, 7.77, 7.95], [3.15, 1.23, 4.53], [8.8, 2.6, 1.1], [5.77, 2.58, 7.87], [8.01, 8.71, 6.36], [9.65, 2.28, 6.16]], "Zn": [[2.04, 4.34, 3.73], [8.63, 4.19, 8.65], [0.67, 9.71, 6.16], [10.31, 8.15, 3.81], [6.98, 6.74, 8.35], [2.25, 7.01, 4.74], [1.86, 6.46, 0.64], [6.77, 0.54, 10.55], [0.12, 2.48, 3.22], [4.73, 10.67, 1.76]]}}, "density": {"method": "The volume that VASP's r²SCAN+rVV10 gave after the learned potential's quench.", "known_error": "It was 4% from the measured density (root mean square) in 45 oxide glasses and dense films.", "g_per_cm3": 6.83}, "thermal_conductivity": {"method": "Calculated by the harmonic theory of Allen and Feldman, in r²SCAN+rVV10 without spin, by our plane-wave PAW DFT code. That relaxed the cell's atoms again at its volume, to 0.003 eV/Å, and found its force constants by perturbation theory, at 500 eV and Γ. They were interpolated to 4×4×4 wavevectors, with the long-ranged forces of the Born charges. A mode's diffusivity sums its couplings to the others by the heat flux, and we gave that sum's delta function a Gaussian's standard deviation of 1 meV, which is four spacings of the lower half of the modes. The modes have Bose–Einstein statistics, and the structure is frozen at every temperature. Anharmonicity, the long free paths of sound waves, any electrons' heat and a film's interfaces are left out.", "known_error": "It usually reads low, and it failed its check on films. For about 55 bulk oxide glasses at room temperature, it gave a median 0.8 of the measured value, and 0.65 to 1.1 for eight in ten. About a quarter of those were measured as diffusivities, which we multiplied by our own heat capacities. For 19 oxide and nitride films the median was 0.8 too, but that range was 0.5 to 1.6, and it predicted the changes between one laboratory's films no better than assuming none. In–Zn and In–Ga–Zn oxides read 0.45 to 0.75, and no oxide of Hf or Zr could be checked. Other temperatures are nearly unchecked, and the cold values can be much lower still, as Si₃N₄'s was at 100 K.", "at_300_k_w_per_m_k": 0.776, "along_x_y_and_z_at_300_k_w_per_m_k": [0.793, 0.77, 0.764], "by_temperature_w_per_m_k": {"100 K": 0.452, "150 K": 0.582, "200 K": 0.671, "250 K": 0.733, "300 K": 0.776, "400 K": 0.829, "500 K": 0.858, "600 K": 0.875}}, "dielectric_response": {"method": "Perturbation theory in r²SCAN+rVV10 by our DFT code, on a shifted 2×2×2 mesh, with the ions' part from the harmonic modes at Γ. One soft mode can dominate that part in a cell.", "known_error": "These weren't themselves checked against measurements. In 356 oxide cells both constants were a median 2% above those of a method in VASP, whose static constant erred by about 25% against measured oxides. That one was 1.6 to 1.8 times too high for five of nine films with much La or Zr, and only 0.4 to 0.6 of the four highest measured constants, those of Nb₂O₅, SrTa₂O₆, LaLuO₃ and a bismuth borate.", "electronic_dielectric_constant": 4.43, "static_dielectric_constant": 19.0, "mean_born_charges_e": {"Ga": 3.11, "In": 3.46, "O": -2.18, "W": 6.02, "Zn": 2.22}}, "run_times": ["r²SCAN+rVV10 relaxation, perturbation theory with a field and Allen–Feldman sums in our DFT code (99 atoms): 560 s on 16 vCPUs (AMD EPYC)."]}